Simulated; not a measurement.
{"formula": "Sr2CuTiS5", "space_group": "Cmc2_1", "property": "orbital make-up of the electronic states", "method": {"name": "r²SCAN, with Löwdin's projections of the states", "program": "our DFT code", "known_error": "In our tests on 61 crystals, our DFT code and VASP agreed within 0.05 eV on a centre and 1 point on a share nine times in ten, but another choice of orbitals often changes a share by 10 to 60% of itself, and typically moves a centre by 0.1 eV, or by 0.3 for an early metal's d and 0.7 for a metal's p."}, "notes": ["Our DFT code projects the states on free atoms' orbitals, made orthogonal by Löwdin's method, and our own script averages over energy, so counts and shares are approximate.", "A shell's centre is the mean energy of the middle 80% of its filled states, over all its element's atoms, and its marks are the means around their 10% and 90% points. Its count includes its share of the bonds, so a formally empty shell has one too.", "Energies are from the Fermi level, and states are counted down to −12 eV, or −17 for Ti 3d and S 3p. A shell may have gaps between its marks, so its centre is a mean and needn't be a level. Weight in a distant band can pull a mark far out, and the centre too.", "Densities of states are of both spins, and are converged to about 5%, except beside narrow peaks and in dips. Those at the Fermi level are averaged over about 0.1 eV, so beside a steep edge they take in its tail.", "The rest of the states lies in shells that aren't named, such as most elements' outer s, or in no orbital, as between the atoms. Most metals' empty p shells aren't projected on, so their neighbours' counts and shares take in part of that weight.", "The empty d shell of Sr is projected on for the shares, and not for the counts.", "The d shell of Sr is wide enough to take in part of the neighbours' states, so its weight at the Fermi level can be too high."], "values": {"filled_shells": {"Cu 3d": {"electrons_per_atom": 9.5, "centre_eV": -2.54, "lower_mark_eV": -4.0, "upper_mark_eV": -0.7}, "Ti 3d": {"electrons_per_atom": 2.5, "centre_eV": null, "lower_mark_eV": null, "upper_mark_eV": -1.2}, "S 3p": {"electrons_per_atom": 5.0, "centre_eV": -2.56, "lower_mark_eV": -4.4, "upper_mark_eV": -0.7}}, "states_at_the_fermi_level_per_eV_per_atom": 0.41, "mean_states_per_eV_per_atom_in_ranges_from_the_fermi_level": {"−1.5 to 0 eV": 0.71, "−0.3 to 0 eV": 0.41, "0 to 0.3 eV": 0.34, "0 to 1.5 eV": 0.45}, "shares_at_the_fermi_level_percent": {"S 3p": 65, "Cu 3d": 24, "Ti 3d": 6, "Sr 4d": 3, "the rest": 3}, "states_at_the_fermi_level_per_eV_per_atom_of_its_element": {"Sr 4d": 0.046, "Cu 3d": 0.86, "Ti 3d": 0.23, "S 3p": 0.47}}, "structure": {"cell": {"a": 3.762, "b": 17.19, "c": 11.949}, "sites": [["Sr", "4a", 0, 0.1165, 0], ["Sr", "4a", 0, 0.126, 0.3723], ["Cu", "4a", 0, 0.435, 0.25], ["Ti", "4a", 0, 0.2037, 0.6729], ["S", "4a", 0, 0.0594, 0.6495], ["S", "4a", 0, 0.2914, 0.0361], ["S", "4a", 0, 0.3031, 0.3129], ["S", "4a", 0, 0.3429, 0.6823], ["S", "4a", 0, 0.4991, 0.4113]], "relaxed_in": "r²SCAN", "starting_structure": "a calculated one from the Alexandria database"}, "ground_state": {"method": "r²SCAN", "program": "our DFT code", "energy_above_hull_meV_per_atom": 67, "magnetic_order": "none"}, "notes_on_the_results": {"notes": ["Part of Ti 3d lies far down, among the s bands, which pull its lower mark down to −7.4 eV, and can pull its centre too, which comes out at −3.03 eV, so neither is given as a value.", "Within 1.5 eV of the Fermi level the density of states, per eV and atom and averaged over about 0.1 eV, is highest (1.29) at +1.45 eV. Within 1.5 eV of the Fermi level it is lowest (0.044) at +0.45 eV."]}, "run_times": {"this_property": ["Our DFT code, r²SCAN single point with density of states, 2 runs (18 atoms, 300 k-points, 1,944-point k-mesh for the density of states): 3.1 to 3.8 min each on 16 vCPUs (AMD EPYC).", "Of these, the runs added for the analysis of the shells (methods run: r²SCAN) used 50 vCPU-minutes.", "Of these, the runs added for the analysis of the Fermi level (methods run: r²SCAN) used 60 vCPU-minutes.", "A calculation may also rest on runs that weren't added for it."]}}